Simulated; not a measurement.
{"step": "CH3CH(CH2)OH* → CH3C(CH2)OH* + H*", "face": "W(110)", "about": "Part of a network of reactions for the thermal atomic layer deposition of W on itself. The slab was cut from the crystal at rev-vdW-DF2's lattice (a = 3.172 Å), and is 6.7 Å thick, with its lowest 50% of atoms held. In rev-vdW-DF2's tests of this slab with Cl, CO and an adatom, a finer k-mesh than the energies' moved an energy of adsorption by up to 0.04 eV (2.1%), a wider cell (where the site was the same) by 0.010 eV (0.5%), and more held layers by 0.02 eV (0.8%), where the percentages are of those energies' mean size.", "method": "Plane-wave PAW DFT in our DFT code. rev-vdW-DF2 made the structures and vibrations, from starts that learned potentials proposed, and r²SCAN+rVV10, optB88-vdW and RPBE are single points on those structures. optB88-vdW is close kin to rev-vdW-DF2, so their agreement shows little, and RPBE has no dispersion, so it binds large fragments too weakly. A star marks what is adsorbed. Each fragment is alone in its cell on a clean face, where a film that grows is crowded and rough. Energies are electronic, with no zero-point energy unless they say so. The slab is W64, with its lowest 32 atoms held, in a cell of 1.14 nm² by 25 Å, with a dipole correction. Its k-mesh is 3×3 for structures and 3×3 for energies, which are extrapolated from a Gaussian smearing of 0.2 eV. Each energy had a search for lower electronic states. rev-vdW-DF2's also tested for a magnet, and the other methods have spin only where it found one. Wavenumbers are with the slab held still, so by the reduced mass the stretch of a bond to one of its atoms is too low, by up to about half where that atom is much the lighter. Reactants and products are each at their lowest found, and apart, from runs that aren't among those timed here. Atoms count as bonded within 1.22 times the sum of their covalent radii plus 0.1 Å, and hollows of different stacking aren't told apart.", "search": "The learned potential PET-MAD began 18 scans and 40 guesses with the bonds half made, and refined the lowest, which it also tried at 24 other places. Another learned potential climbed from 32 copies of the lowest tops. DFT tried 2 of the lowest paths, and a lower one may exist. Moves between sites and conformers are taken to be faster than the step. One calculator jumped between all these structures, which is the likely cause of any warning on its trajectory's energy.", "known_errors": ["Against 15 barriers of small molecules on Ru, Rh, Ir and NiAl, derived from measurements (three are those of functionals that match molecular beams, one of them RPBE), the mean absolute error was 0.41 eV (46% of the mean size) in rev-vdW-DF2, 0.50 (55%) in r²SCAN+rVV10, 0.35 (39%) in optB88-vdW and 0.16 (18%) in RPBE. On average rev-vdW-DF2 put the 7 from the gas 0.56 eV (77%) too low, the 5 splittings on the surface 0.29 eV (31%) too low and the 3 recombinations 0.28 eV (22%) too high. In rev-vdW-DF2, 29 differences between them of over 0.2 eV (0.87 on average) were 58% off, and 86% had the right sign. So rev-vdW-DF2 missed our pass mark (0.2 eV and 25%, with differences under 50% off and 85% right in sign). RPBE met it. Trends between faces are barely tested. No measured case had a halogen, a precursor or a large ligand, or was on Mo or a silicide.", "A random 162 steps were searched again on PET-MAD alone, about three times as hard and from another seed. In rev-vdW-DF2 its top was over 0.1 eV lower (about 14% of a typical barrier) in 24, and that much higher in 11. Only 10 of the lower ones were converged saddles that lead to the products, and those were at most 0.5 eV lower.", "As a test of the program alone, VASP made r²SCAN+rVV10 single points on the same structures for 1099 steps of smaller fragments without spin. Its barriers differed from our DFT code's by a mean 0.004 eV (0.6% of their mean size), and by at most 0.03."], "outcome": "The top is a saddle that was converged on DFT's forces, with a negative curvature along its mode. DFT relaxations from its two sides gave the structures before and after it. Those could stop at 0.05 eV/Å, so either may be a shelf and no true minimum.", "top_above_the_reactants_eV": {"rev-vdW-DF2": 0.25, "r²SCAN+rVV10": 0.16, "optB88-vdW": 0.4, "RPBE": 0.43, "range": "0.27 eV, 87% of their mean size (0.24 eV without RPBE)"}, "reaction_energy_eV": {"rev-vdW-DF2": -0.68, "r²SCAN+rVV10": -0.84, "optB88-vdW": -0.56, "RPBE": -0.49, "range": "0.35 eV, 54% of their mean size (0.28 eV without RPBE)", "signs": "agree"}, "rates": {"about": "By transition-state theory, at kT/h over the highest in free energy of the top and the two sides, with no tunnelling, diffusion or count of equivalent paths. Where two fragments meet, a constant is per site, and is to be multiplied by both coverages. The adsorbate's atoms vibrate harmonically on a rigid slab, with imaginary modes and those under 50 cm⁻¹ raised to that, which understates the entropy of what is loosely bound.", "°C": [200, 300, 400], "forward": {"rev-vdW-DF2_zero_point_change_to_the_top_eV": -0.17, "rev-vdW-DF2_prefactor_over_the_top_at_300_°C_per_s": "1.4e+12", "log10_rate_constant_per_s": {"rev-vdW-DF2": [11.3, 11.4, 11.6], "r²SCAN+rVV10": [12.2, 12.2, 12.2], "optB88-vdW": [9.7, 10.1, 10.4], "RPBE": [9.3, 9.8, 10.2], "range": [2.9, 2.4, 2.0], "range_without_RPBE": [2.5, 2.1, 1.8]}}, "backward": {"rev-vdW-DF2_zero_point_change_to_the_top_eV": 0.01, "rev-vdW-DF2_prefactor_over_the_top_at_300_°C_per_s": "8.5e+12", "log10_rate_constant_per_s": {"rev-vdW-DF2": [3.0, 4.7, 6.0], "r²SCAN+rVV10": [2.1, 4.0, 5.4], "optB88-vdW": [2.6, 4.5, 5.7], "RPBE": [3.0, 4.8, 6.0], "range": [0.9, 0.8, 0.6], "range_without_RPBE": [0.9, 0.7, 0.6]}}}, "in_rev-vdW-DF2": {"apart": {"CH3CH(CH2)OH*": "C to 2 W; H to 1 W; O to 1 W", "CH3C(CH2)OH*": "C to 3 W; H to 1 W; C to 1 W; O to 1 W", "H*": "H to 3 W"}, "along_the_path": {"before": {"eV_against_the_top_on_the_structures_mesh": -0.09, "parting_C4–H5_Å": 1.17, "bonded": "C to 3 W; H to 1 W (×2); C to 1 W; O to 1 W"}, "top": {"eV_against_the_top_on_the_structures_mesh": 0.0, "parting_C4–H5_Å": 1.41, "bonded": "C to 3 W; H to 1 W (×2); C to 1 W; O to 1 W"}, "after": {"eV_against_the_top_on_the_structures_mesh": -0.82, "parting_C4–H5_Å": 2.63, "bonded": "C to 3 W; H to 1 W; C to 1 W; H to 3 W; O to 1 W"}}, "at_the_top": {"bonds_to_the_slab_Å": {"C1–W(s)": [2.37, 2.4, 2.4], "H2–W(s)": [2.05], "C4–W(s)": [2.34], "H5–W(s)": [1.82], "O10–W(s)": [2.35]}, "own_bonds_Å": {"C1–H2": 1.17, "C1–C4": 1.51, "C4–C6": 1.51, "C4–O10": 1.45}, "bader_charge_e": -0.7, "bader_charges_e": {"C1": -0.48, "C4": 0.29, "C6": 0.03, "O10": -1.07}, "work_function_eV": {"clean": 5.02, "with_it": 4.14}, "d_band_centre_of_the_bonded_atoms_when_clean_eV": 0.0, "largest_move_of_a_slab_atom_Å": 0.1, "wavenumbers_cm-1": "759i 117 129 180 234 243 297 352 438 474 500 549 656 742 862 884 977 1026 1077 1110 1148 1258 1327 1356 1427 1433 1798 2263 2761 2938 3006 3025 3422", "structure_Å": "C1 0.00 0.00 1.72; H2 -0.96 -0.61 1.97; H3 0.81 -0.52 2.29; C4 -0.25 1.38 2.28; H5 0.05 2.56 1.57; C6 0.41 1.73 3.59; H7 0.27 2.80 3.83; H8 1.49 1.55 3.51; H9 0.00 1.11 4.40; O10 -1.69 1.56 2.32; H11 -1.89 2.51 2.54; W(s) -1.38 -0.94 -0.01; W(s) 1.41 -0.96 0.03; W(s) 0.49 1.63 0.07; W(s) -2.36 1.68 0.06"}}, "run_times": ["a search for a fragment's poses with the learned potential PET-MAD (75 atoms): 494 s on 16 vCPUs (Intel Xeon).", "a search for a step's saddles with the learned potential PET-MAD (75 atoms): 921 s on 16 vCPUs (Intel Xeon).", "rev-vdW-DF2 search for a saddle and its ends in our DFT code, with the learned potential PET-MAD choosing the steps (75 atoms): 1,636 s on 16 vCPUs (Intel Xeon).", "rev-vdW-DF2 relaxation of a slab in our DFT code (64 atoms): 78 s on 16 vCPUs (Intel Xeon).", "rev-vdW-DF2 single point on a slab in our DFT code, with a search for lower electronic states, 3 runs (64 to 75 atoms): 122 to 342 s each on 16 vCPUs (AMD EPYC, Intel Xeon).", "r²SCAN+rVV10 single point on a slab in our DFT code, with a search for lower electronic states, 2 runs (64 to 75 atoms): 151 to 245 s each on 16 vCPUs (AMD EPYC).", "optB88-vdW single point on a slab in our DFT code, with a search for lower electronic states, 2 runs (64 to 75 atoms): 45 to 68 s each on 16 vCPUs (AMD EPYC).", "RPBE single point on a slab in our DFT code, with a search for lower electronic states, 2 runs (64 to 75 atoms): 29 to 100 s each on 16 vCPUs (AMD EPYC).", "searches for saddles and their ends with a learned potential, and not DFT (75 atoms): 25 s on one shared H100.", "rev-vdW-DF2 force constants of an adsorbate by finite differences in our DFT code, 2 runs (75 atoms): 952 to 1,105 s each on 16 vCPUs (AMD EPYC)."]}